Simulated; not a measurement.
{"material": "amorphous ZrO₂ on Ga₂AsP", "family": "amorphous insulators on silicon, germanium and other cubic channels", "design": {"channel": "Ga2AsP", "host": "Zr", "guest": "Zr", "share": 0.3, "nitrogen": 0}, "what": "one periodic stack of amorphous ZrO₂ and Ga₂AsP(001), with two interfaces", "formula": "Ga48Zr40As20O92P20", "method": "A stack is periodic, with two abrupt interfaces on Ga₂AsP(001), and has no native oxide, interlayer, hydrogen or fixed charge. Both of the channel's faces end in Ga. The insulator has just enough extra anions to take the electrons of the faces' cut bonds. The channel is an unstrained, ordered cell of eight atoms, and not a random alloy. The insulator was melted and quenched between the faces by the learned potential PET-MAD, with every mass set to 25 u, under restraints that keep the channel whole, its back bonds free of anions, the anions apart and the film unpolarised. Then r²SCAN relaxed it for up to about eight steps at one k-point, with the channel's inner planes held, and lined up the two sides by the potentials at their atoms. The insulator's edges are medians over 6 cells of the glass alone, which PET-MAD quenched and r²SCAN relaxed. They are from PBE0 with 1/ε∞ of exact exchange, in one snapshot of PET-MAD's zero-point and 300 K vibrations. The channel's edges are HSE06's at r²SCAN's lattice, with the valence edge raised as spin–orbit coupling raises r²SCAN's. The code is our DFT code, but for the channel's lattice and spin–orbit shift and the glass's ε∞, which are VASP's.", "check_against_measurements": {"summary": "This method failed its check, against internal photoemission from one group on 12 channels and photoemission from seven groups on silicon. Between channels, a change in the insulator's conduction edge over the channel's valence edge was 0.68 eV off (root mean square), where 0.5 was allowed and predicting no change gives 0.70. A change of insulator was 0.69 eV off for electrons, against 0.64, and 0.87 for holes, against 0.92. Without silica, both were about twice as far off as predicting no change. Against internal photoemission, the conduction edges of insulators other than silica lay 0.5 eV too low on silicon, on average, and 0.5 eV too high on germanium. Barriers for holes were 0.7 eV too high on average, and Al₂O₃'s and HfO₂'s on silicon 0.9 to 2.3 eV too high. Nine of the alloy channels weren't compared, SiGe among them. The channel's gap, which the barrier for electrons subtracts, is unchecked, as are the density, the permittivity and the bonds.", "properties": {}}, "caveats": ["The potential feels no long-range field, and it sets where the ions near the interface end up, and so the interface's dipole. Melting eight pairs again in r²SCAN moved their mean barriers by up to 0.7 eV, and the standard errors leave that out.", "A stack has a gap if r²SCAN gives it over 0.3 eV at its one k-point. The others are averaged in, and the mean is unsound if they are the majority.", "By our own rule, a cell is partly crystallised if its cations' strongest Bragg peak is over half a perfect crystal's. Glassy ones have 0.15 to 0.4 of it, and some lie between.", "The hybrid's gaps of these glasses can miss those of real films by about 2 eV either way. Silica's is 9.9 eV against a measured 8.9 (Afanas'ev and Stesmans, 2000)."], "this_stack": {"electron_barrier_ev": 0.855, "hole_barrier_ev": 2.778, "r2scan_gap_at_one_k_point_ev": 1.956}, "mean_of_all_stacks": {"electron_barrier_ev": 1.178, "hole_barrier_ev": 2.454, "percent_with_a_gap": 100.0}, "partly_crystallised": false, "strongest_bragg_peak_of_the_cations": 0.212, "mean_atom_of_the_channel_faces": {"bonds_to_insulator_anions": 2.125, "bonds_to_insulator_cations": 0.062, "bonds_along_the_face": 0.0, "share_with_under_four_bonds": 0.0}, "largest_force_left_ev_angstrom": 0.071, "quench_ps": 13.8, "structure_from_learned_potential": {"lattice_angstrom": [[11.115, 0.0, 0.0], [0.0, 11.115, 0.0], [0.0, 0.0, 30.097]], "sites_fractional": [["Ga", 0.99, 0.9471, 0.466], ["Ga", 0.2643, 0.2765, 0.4662], ["Ga", 0.0415, 0.5232, 0.4563], ["Ga", 0.2564, 0.7611, 0.4601], ["Ga", 0.4912, 0.9694, 0.4558], ["Ga", 0.7087, 0.2544, 0.4798], ["Ga", 0.4693, 0.4918, 0.4583], ["Ga", 0.7468, 0.7619, 0.4633], ["P", 0.1327, 0.3731, 0.4154], ["As", 0.3728, 0.1261, 0.4202], ["P", 0.1299, 0.8772, 0.4129], ["As", 0.3625, 0.6224, 0.4105], ["P", 0.6199, 0.3739, 0.4209], ["As", 0.8672, 0.122, 0.4308], ["P", 0.6374, 0.8767, 0.4119], ["As", 0.8675, 0.6162, 0.4184], ["Ga", 0.996, 0.2418, 0.3747], ["Ga", 0.2462, 0.0054, 0.3692], ["Ga", 0.0009, 0.7467, 0.3707], ["Ga", 0.2424, 0.4955, 0.3659], ["Ga", 0.5039, 0.2486, 0.3717], ["Ga", 0.7574, 0.0092, 0.3711], ["Ga", 0.5052, 0.7484, 0.3696], ["Ga", 0.7418, 0.4951, 0.3708], ["P", 0.125, 0.125, 0.3231], ["As", 0.375, 0.375, 0.3231], ["P", 0.125, 0.625, 0.3231], ["As", 0.375, 0.875, 0.3231], ["P", 0.625, 0.125, 0.3231], ["As", 0.875, 0.375, 0.3231], ["P", 0.625, 0.625, 0.3231], ["As", 0.875, 0.875, 0.3231], ["Ga", 0.0044, 0.0, 0.277], ["Ga", 0.2456, 0.25, 0.277], ["Ga", 0.0044, 0.5, 0.277], ["Ga", 0.2456, 0.75, 0.277], ["Ga", 0.5044, 0.0, 0.277], ["Ga", 0.7456, 0.25, 0.277], ["Ga", 0.5044, 0.5, 0.277], ["Ga", 0.7456, 0.75, 0.277], ["P", 0.125, 0.375, 0.2308], ["As", 0.375, 0.125, 0.2308], ["P", 0.125, 0.875, 0.2308], ["As", 0.375, 0.625, 0.2308], ["P", 0.625, 0.375, 0.2308], ["As", 0.875, 0.125, 0.2308], ["P", 0.625, 0.875, 0.2308], ["As", 0.875, 0.625, 0.2308], ["Ga", 0.0044, 0.25, 0.1847], ["Ga", 0.2456, 0.0, 0.1847], ["Ga", 0.0044, 0.75, 0.1847], ["Ga", 0.2456, 0.5, 0.1847], ["Ga", 0.5044, 0.25, 0.1847], ["Ga", 0.7456, 0.0, 0.1847], ["Ga", 0.5044, 0.75, 0.1847], ["Ga", 0.7456, 0.5, 0.1847], ["P", 0.125, 0.125, 0.1385], ["As", 0.375, 0.375, 0.1385], ["P", 0.125, 0.625, 0.1385], ["As", 0.375, 0.875, 0.1385], ["P", 0.625, 0.125, 0.1385], ["As", 0.875, 0.375, 0.1385], ["P", 0.625, 0.625, 0.1385], ["As", 0.875, 0.875, 0.1385], ["Ga", 0.0016, 0.0037, 0.0924], ["Ga", 0.2468, 0.2489, 0.0924], ["Ga", 0.0079, 0.5005, 0.0885], ["Ga", 0.2507, 0.7429, 0.0917], ["Ga", 0.5028, 0.0007, 0.089], ["Ga", 0.7479, 0.2478, 0.0921], ["Ga", 0.4995, 0.5044, 0.0919], ["Ga", 0.7469, 0.7536, 0.0906], ["P", 0.1384, 0.3705, 0.0409], ["As", 0.3738, 0.1314, 0.0441], ["P", 0.127, 0.878, 0.0496], ["As", 0.391, 0.64, 0.0424], ["P", 0.6236, 0.3719, 0.0491], ["As", 0.8797, 0.1302, 0.0422], ["P", 0.6299, 0.8764, 0.0387], ["As", 0.8833, 0.6387, 0.0439], ["Ga", 0.036, 0.2239, 0.9958], ["Ga", 0.2382, 0.9984, 0.0015], ["Ga", 0.9993, 0.7869, 0.9977], ["Ga", 0.2933, 0.4816, 0.0015], ["Ga", 0.4948, 0.2723, 0.9978], ["Ga", 0.7641, 0.9964, 0.9939], ["Ga", 0.5691, 0.7393, 0.9808], ["Ga", 0.7447, 0.5026, 0.0083], ["O", 0.9259, 0.9972, 0.7888], ["O", 0.779, 0.4181, 0.7046], ["O", 0.7877, 0.0631, 0.6406], ["O", 0.2258, 0.0249, 0.8687], ["Zr", 0.2543, 0.7082, 0.9254], ["O", 0.4258, 0.8164, 0.4604], ["O", 0.9294, 0.0267, 0.8806], ["O", 0.3361, 0.9378, 0.6937], ["O", 0.0167, 0.9347, 0.6993], ["O", 0.7667, 0.41, 0.7874], ["O", 0.5907, 0.6332, 0.8711], ["Zr", 0.3644, 0.3323, 0.6536], ["Zr", 0.0795, 0.1264, 0.8973], ["O", 0.2995, 0.7951, 0.6137], ["Zr", 0.4801, 0.1055, 0.5581], ["O", 0.8439, 0.3947, 0.6197], ["Zr", 0.4348, 0.4396, 0.5571], ["Zr", 0.6097, 0.9803, 0.7924], ["O", 0.2922, 0.7788, 0.5237], ["Zr", 0.8648, 0.3841, 0.9169], ["O", 0.6259, 0.5929, 0.7477], ["Zr", 0.3193, 0.0887, 0.729], ["O", 0.8756, 0.2074, 0.7606], ["O", 0.6443, 0.093, 0.7365], ["Zr", 0.5422, 0.4954, 0.9187], ["O", 0.4664, 0.9832, 0.8757], ["O", 0.499, 0.8411, 0.8112], ["O", 0.2544, 0.3949, 0.8206], ["O", 0.0667, 0.499, 0.622], ["O", 0.2616, 0.5735, 0.7591], ["O", 0.0262, 0.4233, 0.712], ["O", 0.4625, 0.2137, 0.8672], ["O", 0.6946, 0.6285, 0.6432], ["O", 0.8628, 0.4231, 0.9793], ["O", 0.6553, 0.8206, 0.9317], ["O", 0.4644, 0.6969, 0.6934], ["O", 0.0901, 0.7335, 0.5827], ["Zr", 0.2067, 0.4181, 0.8922], ["Zr", 0.2009, 0.8903, 0.5662], ["O", 0.2687, 0.7876, 0.7866], ["O", 0.3792, 0.3791, 0.4919], ["Zr", 0.9971, 0.7085, 0.5263], ["O", 0.7272, 0.0528, 0.935], ["O", 0.6142, 0.8838, 0.6774], ["Zr", 0.0206, 0.1002, 0.7375], ["O", 0.1066, 0.7631, 0.9517], ["O", 0.4446, 0.704, 0.9389], ["O", 0.6668, 0.7449, 0.5173], ["O", 0.4782, 0.5805, 0.5143], ["Zr", 0.872, 0.1494, 0.8268], ["Zr", 0.1651, 0.4089, 0.757], ["O", 0.5951, 0.1957, 0.5193], ["O", 0.529, 0.3312, 0.7664], ["O", 0.8033, 0.2479, 0.8788], ["O", 0.2997, 0.4129, 0.7084], ["O", 0.0351, 0.2146, 0.8425], ["Zr", 0.6353, 0.1919, 0.898], ["Zr", 0.0099, 0.3398, 0.6492], ["Zr", 0.4434, 0.3523, 0.8255], ["Zr", 0.9094, 0.4206, 0.5559], ["Zr", 0.5351, 0.8049, 0.8807], ["Zr", 0.4428, 0.5408, 0.7284], ["O", 0.1727, 0.2172, 0.7422], ["O", 0.6365, 0.5854, 0.9706], ["O", 0.0237, 0.7577, 0.7765], ["Zr", 0.9445, 0.9847, 0.6391], ["O", 0.0275, 0.4528, 0.8906], ["O", 0.2259, 0.5338, 0.9471], ["O", 0.8258, 0.6363, 0.8012], ["O", 0.1833, 0.2282, 0.5147], ["O", 0.8848, 0.8251, 0.4883], ["Zr", 0.4449, 0.8393, 0.6514], ["O", 0.5099, 0.9607, 0.5185], ["O", 0.2384, 0.2454, 0.9075], ["O", 0.8524, 0.6163, 0.5582], ["O", 0.0261, 0.4992, 0.7936], ["O", 0.6551, 0.352, 0.9335], ["Zr", 0.6822, 0.7262, 0.7072], ["Zr", 0.8838, 0.519, 0.7457], ["Zr", 0.731, 0.7296, 0.5874], ["O", 0.4631, 0.5426, 0.7998], ["O", 0.5067, 0.448, 0.6753], ["O", 0.8107, 0.3476, 0.5121], ["Zr", 0.6314, 0.0762, 0.6676], ["O", 0.8817, 0.8828, 0.9698], ["Zr", 0.9692, 0.5921, 0.8497], ["O", 0.0154, 0.2797, 0.5807], ["O", 0.4218, 0.0508, 0.7821], ["O", 0.85, 0.6723, 0.7132], ["O", 0.589, 0.4242, 0.5864], ["Zr", 0.3067, 0.6266, 0.8207], ["O", 0.0863, 0.0259, 0.599], ["O", 0.517, 0.0315, 0.6165], ["O", 0.3813, 0.4892, 0.8802], ["O", 0.5418, 0.778, 0.5912], ["O", 0.1297, 0.0959, 0.9703], ["O", 0.1788, 0.992, 0.7611], ["O", 0.7118, 0.8848, 0.8469], ["O", 0.8519, 0.846, 0.6069], ["Zr", 0.327, 0.9299, 0.8228], ["O", 0.38, 0.2651, 0.5825], ["Zr", 0.1445, 0.8147, 0.7344], ["O", 0.992, 0.252, 0.9373], ["Zr", 0.1784, 0.1886, 0.5772], ["O", 0.7174, 0.8527, 0.7594], ["O", 0.3412, 0.7746, 0.8677], ["Zr", 0.6968, 0.2809, 0.7419], ["O", 0.1909, 0.2789, 0.6386], ["O", 0.5955, 0.4048, 0.8562], ["O", 0.4125, 0.1811, 0.6832], ["O", 0.0269, 0.5119, 0.518], ["O", 0.5059, 0.1628, 0.9507], ["Zr", 0.6668, 0.542, 0.8173], ["Zr", 0.4825, 0.7685, 0.5264], ["O", 0.68, 0.119, 0.8285], ["Zr", 0.187, 0.6274, 0.6254], ["O", 0.9863, 0.161, 0.6754], ["Zr", 0.8668, 0.825, 0.7993], ["O", 0.4229, 0.4058, 0.9699], ["O", 0.6518, 0.2585, 0.673], ["O", 0.3293, 0.5054, 0.6057], ["O", 0.0749, 0.8971, 0.5177], ["O", 0.1689, 0.6189, 0.8665], ["O", 0.3226, 0.944, 0.9524], ["O", 0.1646, 0.6971, 0.6846], ["Zr", 0.6786, 0.4353, 0.6454], ["O", 0.111, 0.6719, 0.4733], ["Zr", 0.3641, 0.0914, 0.9139], ["O", 0.9201, 0.772, 0.8655], ["Zr", 0.8174, 0.8943, 0.9049], ["O", 0.8142, 0.5225, 0.8745], ["O", 0.3015, 0.0433, 0.5616]]}, "structure_after_r2scan": {"lattice_angstrom": [[11.115, 0.0, 0.0], [0.0, 11.115, 0.0], [0.0, 0.0, 30.097]], "sites_fractional": [["Ga", 0.9885, 0.947, 0.4667], ["Ga", 0.2602, 0.2729, 0.4658], ["Ga", 0.0392, 0.5215, 0.4561], ["Ga", 0.2542, 0.7605, 0.4607], ["Ga", 0.4917, 0.9692, 0.4561], ["Ga", 0.7063, 0.2531, 0.4789], ["Ga", 0.4673, 0.4879, 0.4584], ["Ga", 0.7466, 0.7602, 0.4628], ["P", 0.1307, 0.3721, 0.4149], ["As", 0.3723, 0.1246, 0.4204], ["P", 0.1279, 0.878, 0.4133], ["As", 0.3622, 0.6208, 0.4112], ["P", 0.6184, 0.3737, 0.4205], ["As", 0.8661, 0.1204, 0.4311], ["P", 0.636, 0.8756, 0.4116], ["As", 0.8673, 0.6158, 0.418], ["Ga", 0.9951, 0.2412, 0.3743], ["Ga", 0.2454, 0.0047, 0.3693], ["Ga", 0.0014, 0.7467, 0.3708], ["Ga", 0.2418, 0.4951, 0.3661], ["Ga", 0.503, 0.2478, 0.3716], ["Ga", 0.7563, 0.0084, 0.371], ["Ga", 0.504, 0.7469, 0.3697], ["Ga", 0.7407, 0.4946, 0.3706], ["P", 0.125, 0.125, 0.3231], ["As", 0.375, 0.375, 0.3231], ["P", 0.125, 0.625, 0.3231], ["As", 0.375, 0.875, 0.3231], ["P", 0.625, 0.125, 0.3231], ["As", 0.875, 0.375, 0.3231], ["P", 0.625, 0.625, 0.3231], ["As", 0.875, 0.875, 0.3231], ["Ga", 0.0044, 0.0, 0.277], ["Ga", 0.2456, 0.25, 0.277], ["Ga", 0.0044, 0.5, 0.277], ["Ga", 0.2456, 0.75, 0.277], ["Ga", 0.5044, 0.0, 0.277], ["Ga", 0.7456, 0.25, 0.277], ["Ga", 0.5044, 0.5, 0.277], ["Ga", 0.7456, 0.75, 0.277], ["P", 0.125, 0.375, 0.2308], ["As", 0.375, 0.125, 0.2308], ["P", 0.125, 0.875, 0.2308], ["As", 0.375, 0.625, 0.2308], ["P", 0.625, 0.375, 0.2308], ["As", 0.875, 0.125, 0.2308], ["P", 0.625, 0.875, 0.2308], ["As", 0.875, 0.625, 0.2308], ["Ga", 0.0044, 0.25, 0.1847], ["Ga", 0.2456, 0.0, 0.1847], ["Ga", 0.0044, 0.75, 0.1847], ["Ga", 0.2456, 0.5, 0.1847], ["Ga", 0.5044, 0.25, 0.1847], ["Ga", 0.7456, 0.0, 0.1847], ["Ga", 0.5044, 0.75, 0.1847], ["Ga", 0.7456, 0.5, 0.1847], ["P", 0.125, 0.125, 0.1385], ["As", 0.375, 0.375, 0.1385], ["P", 0.125, 0.625, 0.1385], ["As", 0.375, 0.875, 0.1385], ["P", 0.625, 0.125, 0.1385], ["As", 0.875, 0.375, 0.1385], ["P", 0.625, 0.625, 0.1385], ["As", 0.875, 0.875, 0.1385], ["Ga", 0.0011, 0.0042, 0.0925], ["Ga", 0.2466, 0.2478, 0.0921], ["Ga", 0.0077, 0.5001, 0.0888], ["Ga", 0.2504, 0.7432, 0.0919], ["Ga", 0.5032, 0.9999, 0.0892], ["Ga", 0.7475, 0.2474, 0.0922], ["Ga", 0.5004, 0.5037, 0.092], ["Ga", 0.7462, 0.7532, 0.0908], ["P", 0.136, 0.369, 0.0409], ["As", 0.3719, 0.1274, 0.0436], ["P", 0.1247, 0.8758, 0.0502], ["As", 0.3897, 0.638, 0.042], ["P", 0.6219, 0.3699, 0.0489], ["As", 0.8781, 0.1293, 0.0419], ["P", 0.6273, 0.8746, 0.0392], ["As", 0.8812, 0.6368, 0.044], ["Ga", 0.0348, 0.2217, 0.9955], ["Ga", 0.235, 0.9937, 0.0012], ["Ga", 0.9957, 0.7851, 0.9985], ["Ga", 0.291, 0.4786, 0.0014], ["Ga", 0.4931, 0.2693, 0.9976], ["Ga", 0.7605, 0.9947, 0.9946], ["Ga", 0.5596, 0.7344, 0.9825], ["Ga", 0.742, 0.5011, 0.0081], ["O", 0.9214, 0.9902, 0.7895], ["O", 0.7722, 0.4129, 0.7053], ["O", 0.7859, 0.0606, 0.6413], ["O", 0.2208, 0.021, 0.8687], ["Zr", 0.2487, 0.7059, 0.9256], ["O", 0.4215, 0.8189, 0.4612], ["O", 0.9239, 0.0213, 0.8811], ["O", 0.3472, 0.9422, 0.6919], ["O", 0.0068, 0.9293, 0.7002], ["O", 0.7615, 0.4044, 0.7877], ["O", 0.586, 0.6291, 0.8707], ["Zr", 0.3589, 0.3329, 0.6532], ["Zr", 0.0751, 0.1194, 0.8977], ["O", 0.2948, 0.791, 0.6147], ["Zr", 0.4764, 0.1047, 0.5568], ["O", 0.8386, 0.3912, 0.6198], ["Zr", 0.4262, 0.4365, 0.5567], ["Zr", 0.6021, 0.9769, 0.7928], ["O", 0.2907, 0.7739, 0.5245], ["Zr", 0.8617, 0.3806, 0.9165], ["O", 0.6189, 0.5896, 0.748], ["Zr", 0.3172, 0.087, 0.7287], ["O", 0.8687, 0.1997, 0.7611], ["O", 0.6371, 0.086, 0.7365], ["Zr", 0.5371, 0.4917, 0.9194], ["O", 0.4608, 0.9781, 0.8761], ["O", 0.4918, 0.8372, 0.8112], ["O", 0.248, 0.3916, 0.8209], ["O", 0.0606, 0.4963, 0.6221], ["O", 0.2541, 0.5715, 0.7597], ["O", 0.02, 0.4193, 0.7122], ["O", 0.4572, 0.2079, 0.8675], ["O", 0.6903, 0.6233, 0.6427], ["O", 0.8596, 0.4236, 0.9782], ["O", 0.6479, 0.8169, 0.9328], ["O", 0.46, 0.6945, 0.6932], ["O", 0.0876, 0.7296, 0.582], ["Zr", 0.2008, 0.4133, 0.8929], ["Zr", 0.1991, 0.887, 0.5665], ["O", 0.2586, 0.7837, 0.7877], ["O", 0.3731, 0.3778, 0.4915], ["Zr", 0.9937, 0.7064, 0.5257], ["O", 0.723, 0.0499, 0.9353], ["O", 0.6157, 0.8769, 0.6751], ["Zr", 0.0161, 0.0965, 0.738], ["O", 0.1024, 0.7609, 0.9524], ["O", 0.4394, 0.6984, 0.9386], ["O", 0.6655, 0.7423, 0.5167], ["O", 0.478, 0.5759, 0.5146], ["Zr", 0.8669, 0.1429, 0.8278], ["Zr", 0.1588, 0.405, 0.7572], ["O", 0.5874, 0.1971, 0.5168], ["O", 0.5252, 0.3222, 0.7684], ["O", 0.7984, 0.2437, 0.879], ["O", 0.2923, 0.4138, 0.7078], ["O", 0.0299, 0.2073, 0.8428], ["Zr", 0.6302, 0.1889, 0.898], ["Zr", 0.0057, 0.3364, 0.6491], ["Zr", 0.4364, 0.3468, 0.8264], ["Zr", 0.9066, 0.4179, 0.556], ["Zr", 0.5298, 0.7995, 0.8813], ["Zr", 0.435, 0.5407, 0.7285], ["O", 0.1675, 0.2148, 0.7437], ["O", 0.6315, 0.5824, 0.9706], ["O", 0.0136, 0.7492, 0.7791], ["Zr", 0.9426, 0.9819, 0.6395], ["O", 0.0226, 0.45, 0.8901], ["O", 0.2213, 0.5305, 0.9474], ["O", 0.8183, 0.6318, 0.8012], ["O", 0.1767, 0.2237, 0.5138], ["O", 0.8829, 0.8259, 0.4881], ["Zr", 0.4435, 0.8354, 0.6504], ["O", 0.5123, 0.9592, 0.5188], ["O", 0.2344, 0.2412, 0.9077], ["O", 0.8495, 0.6148, 0.558], ["O", 0.0192, 0.4937, 0.7937], ["O", 0.6493, 0.3483, 0.9342], ["Zr", 0.678, 0.7219, 0.7074], ["Zr", 0.8776, 0.5139, 0.746], ["Zr", 0.7287, 0.7272, 0.5878], ["O", 0.4563, 0.5367, 0.7998], ["O", 0.5019, 0.445, 0.6769], ["O", 0.807, 0.3446, 0.5125], ["Zr", 0.6283, 0.0713, 0.6674], ["O", 0.8772, 0.8802, 0.9706], ["Zr", 0.9639, 0.5897, 0.8495], ["O", 0.0115, 0.2767, 0.5809], ["O", 0.4159, 0.0473, 0.7828], ["O", 0.8453, 0.6668, 0.713], ["O", 0.5759, 0.4125, 0.5889], ["Zr", 0.3009, 0.6217, 0.8215], ["O", 0.0866, 0.0224, 0.6], ["O", 0.5167, 0.0335, 0.6153], ["O", 0.3756, 0.4838, 0.8804], ["O", 0.539, 0.7761, 0.5902], ["O", 0.125, 0.0907, 0.9701], ["O", 0.1751, 0.9864, 0.7579], ["O", 0.7054, 0.8806, 0.8475], ["O", 0.8504, 0.8433, 0.6067], ["Zr", 0.3215, 0.9253, 0.8229], ["O", 0.37, 0.2624, 0.5817], ["Zr", 0.131, 0.8072, 0.7364], ["O", 0.9905, 0.2497, 0.9369], ["Zr", 0.1758, 0.1861, 0.5765], ["O", 0.7091, 0.8473, 0.76], ["O", 0.3365, 0.7695, 0.8676], ["Zr", 0.6909, 0.2746, 0.7426], ["O", 0.1857, 0.2772, 0.6386], ["O", 0.589, 0.3998, 0.8568], ["O", 0.4068, 0.1838, 0.6835], ["O", 0.023, 0.5093, 0.5176], ["O", 0.5014, 0.1582, 0.9507], ["Zr", 0.6601, 0.5358, 0.8173], ["Zr", 0.4815, 0.7653, 0.5255], ["O", 0.6745, 0.1145, 0.8288], ["Zr", 0.1807, 0.6253, 0.626], ["O", 0.9861, 0.1567, 0.676], ["Zr", 0.8565, 0.8214, 0.8012], ["O", 0.4202, 0.403, 0.9699], ["O", 0.6473, 0.2529, 0.6737], ["O", 0.3222, 0.5031, 0.6058], ["O", 0.0737, 0.8944, 0.5181], ["O", 0.1636, 0.6158, 0.8671], ["O", 0.3168, 0.9366, 0.9519], ["O", 0.156, 0.6958, 0.6852], ["Zr", 0.6735, 0.43, 0.6459], ["O", 0.1093, 0.6698, 0.4737], ["Zr", 0.3597, 0.0865, 0.9144], ["O", 0.911, 0.7674, 0.8666], ["Zr", 0.8098, 0.8898, 0.9065], ["O", 0.8095, 0.5179, 0.8742], ["O", 0.2988, 0.0401, 0.5598]]}, "definitions": "The barrier for holes is the channel's valence edge less the insulator's, and that for electrons is the insulator's conduction edge less the channel's. By our own rule, the glass's valence edge passes over one filled level for every 20 anions, which in oxides usually puts it 0.2 to 0.7 eV under the highest, and with nitrogen can put it further. Its conduction edge passes over up to as many empty levels that are spread over fewer than ten atoms.", "run_times": ["r²SCAN and HSE06 on the channel's crystal in our DFT code (8 atoms): 49 s on 16 vCPUs (AMD EPYC).", "melt, quench and vibrations of the glass with PET-MAD, 6 runs (99 atoms): 888 to 1,535 s each on 4 vCPUs (AMD EPYC, Intel Xeon).", "r²SCAN relaxation of the glass in our DFT code, 6 runs (99 atoms): 70 to 394 s each on 16 vCPUs (AMD EPYC, Intel Xeon).", "levels of the glass in our DFT code, once with HSE06 and twice with dielectric-dependent PBE0, 6 runs (99 atoms): 195 to 486 s each on 16 vCPUs (AMD EPYC, Intel Xeon).", "melt and quench of the insulator on the channel with PET-MAD, 10 runs (220 atoms): 690 to 1,530 s each on 16 vCPUs (AMD EPYC, Intel Xeon).", "r²SCAN relaxation of the stack in our DFT code, 10 runs (220 atoms): 178 to 397 s each on 16 vCPUs (AMD EPYC, Intel Xeon)."]}